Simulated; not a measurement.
{"formula": "La4NiPt2", "space_group": "C2/m", "property": "Bader charges", "method": {"name": "r²SCAN, with Bader's analysis of the density", "program": "our DFT code", "known_error": "In our tests on over 100 crystals, our DFT code's and VASP's mean charges of an element differed by 0.01 e in the median, and by about 0.3 e at most, in perchlorates, where our DFT code's match a calculation with all the electrons."}, "notes": ["Sites are numbered by element in the order of the structure's list, and are given only where an element's atoms differ by 0.05 e or more.", "A Bader charge is not an oxidation state: in a salt it's usually smaller, and in an alloy it also counts how the atoms share the space.", "Our own script averages the atoms' charges, and gives any maximum of the density on a bond between two like atoms of a non-metal or metalloid to those atoms.", "Electrons between the atoms, as in an electride, count as an atom's unless the density has a maximum there.", "The values leave out spin–orbit coupling."], "structure": {"cell": {"a": 14.501, "b": 4.371, "c": 7.396, "beta": 120.95}, "sites": [["La", "4i", 0.1466, 0, 0.7767], ["La", "4i", 0.397, 0, 0.7028], ["Ni", "2a", 0, 0, 0], ["Pt", "4i", 0.2166, 0, 0.2246]], "relaxed_in": "r²SCAN", "starting_structure": "a calculated one from the Alexandria database"}, "values": {"mean_charges_e": {"La": 1.15, "Ni": -0.99, "Pt": -1.8}, "charges_of_unlike_sites_e": {"La1": 1.08, "La2": 1.21}, "mean_basin_volumes_Å3": {"La": 28.3, "Ni": 23.2, "Pt": 32.3}}, "ground_state": {"method": "r²SCAN", "program": "our DFT code", "energy_above_hull_meV_per_atom": 57, "magnetic_order": "none"}, "run_times": {"this_property": ["Our DFT code, r²SCAN single point with Bader charges (7 atoms, 480 k-points): 14 s on 16 vCPUs (AMD EPYC)."]}}